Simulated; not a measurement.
{"formula": "Sr2DyNbO6", "space_group": "P2_1/c", "property": "point defect", "of": {"defect": "Dy vacancy"}, "method": {"name": "r²SCAN supercell at one k-point, searched from several starting structures in PBEsol, corrected for its size, and set against HSE06's band edges", "program": "VASP 6.6.1, with our DFT code for the band edges and the permittivity, and pydefect 0.10.1 for the correction"}, "notes": ["Charges from +3 to −3 were calculated, in a supercell of 80 atoms whose images lie 11.6 Å apart. There, at one mean-value k-point, away from Γ, VASP relaxed 53 defect structures with PBEsol, and then, with r²SCAN, the best at each charge that the defect held. A relaxation stops, often at its first step in the second functional, once it is predicted to gain under 4 meV more in the first or 8 meV in the second, and that gain is counted. One that runs out of steps may have up to 50 meV left. The size correction (after Kumagai and Oba) uses a static permittivity of 29 to 35 by axis.", "Aligned by the mean electrostatic potential, HSE06's valence-band top lies 0.75 eV below r²SCAN's, and its conduction-band bottom 0.32 eV above r²SCAN's, whose gap is 3.80 eV with the supercell's settings. The 4f electrons of Dy are held in the core, so any band edge, level or trapping that they would bring is left out. Unless it is said below, a deep level stays put while those edges move, so its depth changes by that edge's shift.", "At a charge of −1 or above, the vacancy's holes can bond the anions around it in many ways. So further starting structures brought those anions together, or moved one towards the empty site. The most promising new structures, if any, were also relaxed in r²SCAN, and count where it finds them clearly lower. A still lower one isn't ruled out.", "The remaining notes are on the crystal's structure and ground state.", "Dy is calculated as trivalent, with its 4f electrons held in the core, so their moment and levels are left out. Its PAW file is pslibrary's, regenerated with an added f projector that was set by agreement with VASP.", "The gap in r²SCAN is usually too narrow, but the 4f levels that are left out, above all Pr's and Tb's, can really lie inside a wide gap, and make the real one narrower still."], "caution": "Some of these results are doubtful; see the notes after them.", "values": {"host_band_gap_eV": 4.87, "stable_charges": null, "transition_levels": [{"charges": "+3/+2", "above_valence_band_eV": null, "below_conduction_band_eV": null}, {"charges": "+2/+1", "above_valence_band_eV": null, "below_conduction_band_eV": null}, {"charges": "+1/0", "above_valence_band_eV": 1.44, "below_conduction_band_eV": 3.43}, {"charges": "0/-1", "above_valence_band_eV": null, "below_conduction_band_eV": null}, {"charges": "-1/-3", "above_valence_band_eV": null, "below_conduction_band_eV": null}], "formation_energy_with_fermi_level_at_valence_band_top_eV": {"+3": null, "+2": null, "+1": 3.03, "0": 4.47, "-1": null, "-3": 8.88}, "formation_energy_with_fermi_level_in_mid_gap_eV": 1.57, "growth_for_these_energies": {"favours_the_defect": "most", "chemical_potentials_from_elements_at_0_K_eV": {"Dy": -8.45}, "in_equilibrium_with": ["O₂ gas at 1000 K and 1 bar", "solid Sr₄Nb₂O₉ from the Materials Project"]}, "opposite_growth": {"chemical_potentials_from_elements_at_0_K_eV": {"Dy": -2.46}, "in_equilibrium_with": ["elemental Nb", "solid SrO from the Materials Project", "solid SrDy₂O₄ from the Materials Project"], "adds_to_formation_energy_eV": 5.99}, "unpaired_electrons_outside_4f_shells": {"+3": 0, "+2": 1, "+1": 0, "0": 1, "-1": 0, "-3": 0}}, "structure": {"cell": {"a": 5.806, "b": 5.887, "c": 10.067, "beta": 125.01}, "sites": [["Sr", "4e", 0.2583, 0.0375, 0.7496], ["Dy", "2a", 0, 0, 0], ["Nb", "2d", 0.5, 0, 0.5], ["O", "4e", 0.1837, 0.0243, 0.2654], ["O", "4e", 0.2676, 0.6968, 0.0416], ["O", "4e", 0.351, 0.2253, 0.0453]], "relaxed_in": "r²SCAN", "starting_structure": "a calculated one from the Open Quantum Materials Database"}, "ground_state": {"method": "r²SCAN", "program": "our DFT code", "energy_above_hull_meV_per_atom": 0, "magnetic_order_without_4f_moments": "none"}, "notes_on_the_results": {"notes": ["At a charge of −3, its 6 nearest O (at first 2.24 Å away) move about 0.1 Å outwards. At a charge of 0, with one unpaired electron and 90% of the atoms' spin on two O, one O atom nearby moves 1.5 Å, and then has 1 O at 1.36 Å. At a charge of +1, one O atom nearby moves 1.9 Å, and then has 2 O at 1.48 Å. At a charge of +2, with one unpaired electron and 92% of the atoms' spin on three O, one O atom nearby moves 1.9 Å, into the empty site, and then has 2 O at 1.37 Å. At a charge of +3, one O atom nearby moves 2.1 Å, into the empty site, and then has 2 O at 1.43 to 1.52 Å, while one other O atom moves 1.5 Å, and 4 atoms have between them formed 3 O–O bonds of 1.43 to 1.52 Å.", "Where this defect's charge is +3, +2 or +1, an atom has left its site, or a carrier lies some way off, so the defect has no clear centre. The size correction's point charge is then put at whichever of several places, among the defect's parts, makes the correction largest. One point charge describes so extended a defect only roughly, so those energies and their levels are less sure.", "The closed shell at a charge of −1 came out unstable beside a stable open one, from whose structure it wasn't started. So a lower form or spin of it may have been missed, and its energy and levels aren't settled.", "These numbers aren't settled, and are only for information. The charges that came out stable are +3, +2, +1, 0 and −3. With the Fermi level at the valence-band top, the formation energy came out at 6.53 eV at a charge of −1. Counted from the valence-band top, the runs put the level (0/−3) at 1.47 eV.", "With the Fermi level at the valence-band top, the formation energy is 7.51 eV at a charge of −2. By these runs that charge is never stable.", "O₂ is taken as no richer than at 1000 K and 1 bar, and all else is at 0 K. With the Fermi level less than 1.91 eV below the conduction-band bottom its energy is below zero, so it would form until it had pushed the Fermi level back.", "The charges +2 and +1 are stable by 0.08 eV at most, which is within this method's error, so they may not all be stable. Its structure at a charge of −1 isn't described here, and may differ by bonds that are broken or made. Only the nearest neighbours are listed, so longer bonds may be left out. In such a compound of Nb, HSE06's gap may be too wide as well as too narrow, and the levels' depths err with it. The edges' error also passes into the formation energies of charged states, and of those with a shallow or localised carrier.", "At one or more charges, the potentials at the distant atoms, on which the correction for the supercell's size is aligned, disagree among themselves. So that correction is unusually uncertain there, and the values that it's likeliest to spoil aren't given."], "on_the_method": {"known_error": "This sort of defect wasn't checked systematically, but donors' levels deeper than 0.1 eV were 0.4 eV from measured ones on average, and anion vacancies' 0.6 eV; formation energies were 0.5 eV off for Schottky and Frenkel pairs, nearly all in halides, and a like calculation of neutral oxygen vacancies was 0.8 eV off."}}, "run_times": {"this_property": ["Our DFT code, r²SCAN single point (20 atoms, 36 k-points): 15 s on 4 vCPUs (AMD EPYC).", "Our DFT code, HSE06 single point with band energies (20 atoms, 24 k-points, bands at 5 k-points): 1.9 min on 16 vCPUs (AMD EPYC).", "Our DFT code, r²SCAN single point with band energies (20 atoms, 64 k-points, bands at 4 k-points): 21 s on 4 vCPUs (AMD EPYC).", "Our DFT code, r²SCAN DFPT Γ-point phonons, permittivity and Born charges with their ground state (20 atoms, 36 k-points, 144-point k-mesh for the field's response in a reduced basis): 8.5 min on 16 vCPUs (AMD EPYC).", "pydefect, finite-size charge corrections, 62 runs: 2 to 4 s each on 4 vCPUs (AMD EPYC), summing to 2.4 min.", "Its runs, timed or not, include those on the perfect crystal, and any on an element, but not those behind its hull of competing phases."]}}